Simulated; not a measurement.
{"formula": "ZnSe", "space_group": "F-43m", "property": "the optical frequencies, with the atoms that move in each", "method": {"name": "lattice dynamics at Γ, starting from the crystal as relaxed in revPBE+D3", "program": "our DFT code", "run_in": "revPBE+D3", "as_run": ["Our DFT code calculated the vibrations at Γ by perturbation theory in revPBE+D3, for the relaxed crystal."], "in_general": "The harmonic frequencies at the zone centre of the primitive cell are calculated in the ground state's own method and magnetic order, for a metal or an insulator. They leave out the longitudinal shift, anharmonicity and the rest of the zone, so they can't show that a crystal is stable. Against 15 or more crystals' measurements, r²SCAN's and HSE06's highest frequency was typically 2 or 3% off, more if soft. Our DFT code gives the force constants, or VASP the forces on displaced atoms, from which our own scripts take them. The scripts impose the crystal's symmetry and the acoustic sum rule, and find the modes."}, "notes": ["Our DFT code calculated the vibrations at Γ by perturbation theory in revPBE+D3, for the relaxed crystal."], "structure": {"cell": {"a": 5.628}, "sites": [["Zn", "4a", 0, 0, 0], ["Se", "4c", 0.25, 0.25, 0.25]], "relaxed_in": "revPBE+D3", "starting_structure": "a measured one from the Crystallography Open Database"}, "values": {"lowest_optical_vibration_at_Γ_in_cm⁻¹": 215, "highest_vibration_at_Γ_without_the_longitudinal_shift_in_cm⁻¹": 215}, "notes_on_the_results": {"notes": ["Optical vibrations at Γ in cm⁻¹: 215 (×3). Its kinetic energy is 55% Zn and 45% Se. In a polar crystal these are the transverse frequencies.", "Each element's frequency in cm⁻¹, if one of its atoms moved in every primitive cell, all in step, with the other atoms held, as a root mean square over sites and directions: Zn 159 and Se 145. That leaves out the forces between an atom and its own copies, the nearest 4.0 Å away, so an atom that moved alone could be far faster. The root mean square of all the frequencies at Γ, with the three acoustic ones as zero, is 152 cm⁻¹."]}, "run_times": {"this_calculation": ["Our DFT code, revPBE+D3 DFPT Γ-point phonons with their ground state (2 atoms, 8×8×8 k-mesh): 18 s on 4 vCPUs (Intel Xeon)."]}}